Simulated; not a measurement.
{"material": "amorphous SiO₂/largely crystalline HfO₂ with an oxide layer of 50% Ce and 50% Cs, at 3.6×10¹⁴ cations/cm²", "family": "thinner and thicker dipole layers between amorphous silica and largely crystalline hafnia", "design": {"dopant": "Ce", "codopant": "Cs", "share": 50, "cations": 4}, "added_cations_1e14_per_cm2": {"Ce": 1.81, "Cs": 1.81}, "method": "Learned potentials made this structure. NEP89 quenched the two films, and PET-MAD relaxed them, and then, with every mass set to 25 u, melted the middle of the stack at 5000 K, held it at 3200 K for 4.5 ps, cooled it to 1400 K in 9 ps and then to 100 K, and relaxed it. r²SCAN at 500 eV (PAW, Γ point, dipole correction) then relaxed it for up to 12 steps, towards 0.12 eV/Å. Atoms tagged 0 stayed where the potentials put them, and those tagged 2 moved as one body. The undoped stacks' and crystalline oxides' values were calculated beforehand in the DFT code, with the same PAW files. A threshold shift is the vacuum step of a blank, which is the same stack with a layer of HfO₂, less this stack's. The blank's layer has as many cations as this one. What HSE06 adds to the blank is taken from a blank with eight. No cell was tested for whether bonds still join the silica to the hafnia.", "check_against_measurements": "At this dose the method failed its check. With La, Al and Y, mean shifts from the blank were 0.165 V off, where predicting no shift gives 0.166, though the three came out in the measured order. From the stack with no layer, which wasn't the check's zero, they were 0.05 V off. The measured values were interpolated or scaled from other doses, and the other elements and quantities are unchecked at this one. No measured shift was compared for Ce. No measured shift was compared for Cs.", "limits": "There is no silicon channel, gate metal or fixed charge, and the layer was put at the interface by hand. The potentials have no explicit long-range electrostatics. PET-MAD's energies favour large dipoles more than r²SCAN's do, so it probably exaggerates differences between layers. The slab's free faces can set its gap. The melt's height is fixed by an assumed volume for each oxide, which the added thickness mostly repeats.", "note": "This is one small glass. Its step scatters from glass to glass by 0.6 to 1.2 V, depending on the layer, so only the mean of many is a prediction. A state's shares are as the DFT code divides it among the atoms, and another division would give other shares.", "zero_of_the_shifts": "The blank only adds HfO₂ to HfO₂, which should shift nothing, yet its vacuum step lies 0.21 ± 0.05 V from that of the stack with no layer, for an unknown cause. So the zero of these shifts is unsure by about that much, and those from the blank were mostly more negative than the measured ones.", "threshold_shift_of_all_cells_V": {"mean": -0.886, "standard_error": 0.075, "cells": 119, "mean_from_the_stack_with_no_layer": -0.658}, "r2SCAN": {"vacuum_step_hafnia_less_silica_eV": -1.645, "slab_gap_eV": 1.82, "highest_filled_state_shares": {"O": 0.95, "Si": 0.0, "Hf": 0.05, "Cs": 0.0, "Ce": 0.0}, "lowest_empty_state_shares": {"O": 0.04, "Si": 0.0, "Hf": 0.0, "Cs": 0.0, "Ce": 0.96}, "threshold_shift_V": -0.274, "largest_force_left_eV_per_angstrom": 0.145, "dopants": {"Ce": {"effective_coordination_number": 4.71, "oxygen_bond_angstrom": 2.194, "share_of_its_oxygens_on_Si": 0.4, "share_of_its_oxygens_on_Hf": 0.6}, "Cs": {"effective_coordination_number": 6.08, "oxygen_bond_angstrom": 3.221, "share_of_its_oxygens_on_Si": 0.5, "share_of_its_oxygens_on_Hf": 0.57}}, "Si_O_Si_bridges": 44, "oxygens_on_one_Si": 8, "O_O_bonds": 0}, "structure_from_the_learned_potentials": {"cell_angstrom": [10.5, 10.5, 28.0], "elements": "O O O O O O O O Si O Si O O O Si O Si O O Si O Si O O Si Si Si O O O Si O O O Si O Si O O O Si O O O O O O O O Si Si Si Si O Si O O O O Si O O Si O Si O Si O O O Si Si Hf O O Hf Hf O O O O Hf O O O O O Hf O Hf O O O O Hf O O Hf O Hf O Hf O O O O O O Hf O O O O Hf Hf Hf O Hf O O Hf O O O Hf O Hf O O O Hf Hf O O Hf O Hf O O O Hf O Hf O O O Cs Cs O Ce O O Ce", "tags": "001010101101101100101000000111100101010101101000101000101111001110101011212122221212212111121121211212122211222212112122112122122122112111121211111111111", "positions_angstrom": [[5.346, 7.885, 5.358], [6.791, 5.822, 5.759], [7.356, 10.193, 10.307], [0.037, 2.566, 6.574], [7.908, 7.246, 14.341], [3.437, 4.273, 7.993], [9.195, 5.627, 12.118], [1.665, 0.792, 5.606], [3.275, 9.514, 10.62], [6.105, 1.806, 9.492], [1.586, 2.216, 6.368], [7.856, 8.114, 11.785], [9.482, 8.625, 9.818], [2.336, 8.826, 7.104], [7.455, 0.976, 9.327], [1.572, 3.402, 9.563], [7.77, 0.373, 6.207], [4.191, 5.452, 5.734], [7.485, 5.053, 9.996], [1.474, 7.513, 7.581], [6.682, 5.816, 12.432], [8.383, 5.905, 6.028], [7.542, 0.557, 7.802], [5.347, 9.317, 7.554], [9.937, 8.491, 5.818], [5.214, 8.133, 8.669], [2.143, 9.734, 5.743], [1.179, 5.13, 11.591], [3.637, 9.576, 12.184], [4.04, 8.3, 9.765], [8.929, 2.261, 11.436], [5.153, 6.782, 7.754], [8.458, 3.424, 7.893], [5.222, 1.474, 11.981], [2.932, 2.97, 8.808], [3.914, 0.33, 9.912], [5.375, 6.476, 6.156], [7.488, 0.866, 14.651], [8.534, 5.994, 7.653], [1.641, 9.48, 10.384], [9.028, 3.075, 6.395], [7.854, 3.378, 11.963], [9.946, 4.793, 9.56], [8.937, 9.77, 5.908], [0.435, 7.604, 11.706], [9.098, 7.178, 5.281], [3.725, 9.862, 5.302], [1.899, 6.135, 6.801], [8.692, 1.836, 9.9], [8.52, 4.809, 8.763], [7.892, 8.668, 10.269], [2.922, 4.879, 6.562], [5.168, 9.394, 5.926], [10.449, 7.977, 7.272], [8.934, 0.66, 13.896], [0.84, 8.941, 5.039], [6.713, 7.966, 9.385], [10.387, 2.923, 11.479], [8.78, 0.917, 12.305], [0.535, 4.076, 10.53], [6.382, 10.398, 5.493], [2.355, 1.893, 7.754], [0.545, 8.266, 10.247], [3.934, 2.84, 10.041], [7.804, 4.962, 11.61], [8.192, 1.866, 5.698], [4.823, 1.571, 10.436], [2.261, 3.598, 5.77], [1.326, 7.285, 9.181], [8.988, 4.465, 5.543], [0.208, 6.168, 12.416], [7.044, 7.348, 12.961], [4.017, 2.322, 22.536], [9.307, 7.941, 19.116], [2.728, 4.075, 22.906], [3.585, 9.008, 19.003], [1.351, 4.074, 21.436], [0.229, 9.324, 21.14], [8.009, 5.817, 20.945], [8.003, 9.319, 20.945], [3.987, 7.132, 18.639], [4.013, 9.322, 22.537], [7.011, 3.915, 15.055], [5.482, 5.823, 21.138], [5.168, 7.572, 22.957], [5.787, 4.068, 19.446], [2.755, 9.322, 20.953], [5.585, 5.852, 18.285], [0.578, 6.3, 13.96], [8.606, 2.929, 15.569], [5.722, 8.165, 13.319], [7.973, 7.571, 22.898], [7.323, 0.609, 19.294], [9.503, 9.692, 14.176], [1.35, 7.575, 21.438], [2.265, 9.846, 17.909], [2.722, 0.572, 22.908], [0.369, 9.219, 18.398], [4.374, 1.83, 17.88], [4.019, 5.822, 22.534], [7.496, 5.19, 17.78], [6.602, 4.073, 21.431], [0.159, 0.612, 19.315], [10.414, 7.575, 22.961], [5.17, 4.072, 22.959], [2.725, 7.575, 22.909], [4.75, 0.315, 15.163], [2.01, 4.016, 19.366], [9.262, 9.322, 22.529], [2.759, 5.826, 20.953], [0.232, 2.324, 21.14], [5.478, 9.324, 21.141], [9.512, 4.659, 15.729], [9.264, 2.323, 22.53], [7.616, 9.139, 18.725], [8.826, 8.813, 15.842], [5.165, 0.573, 22.961], [3.965, 3.172, 19.184], [7.972, 0.575, 22.894], [10.412, 0.573, 22.958], [0.31, 6.307, 15.992], [3.931, 4.683, 17.901], [7.975, 4.075, 22.907], [1.578, 7.717, 19.342], [6.595, 0.574, 21.429], [8.006, 2.331, 20.946], [7.444, 5.737, 15.759], [0.234, 5.825, 21.145], [10.416, 4.071, 22.96], [7.025, 9.227, 16.698], [1.349, 0.574, 21.436], [9.264, 5.821, 22.532], [9.379, 3.858, 19.295], [0.26, 5.774, 18.026], [6.598, 7.574, 21.428], [6.655, 7.42, 19.303], [2.268, 5.85, 18.454], [8.829, 6.971, 16.662], [0.335, 8.379, 16.411], [2.757, 2.32, 20.954], [9.004, 5.811, 18.914], [5.479, 2.324, 21.14], [9.065, 1.928, 19.119], [9.181, 9.976, 17.51], [2.184, 6.087, 16.463], [9.889, 1.824, 14.492], [1.864, 10.436, 14.827], [3.824, 5.478, 14.071], [5.288, 9.781, 18.432], [5.464, 10.318, 13.315], [5.673, 6.286, 16.348], [8.22, 2.119, 17.304], [5.942, 0.758, 16.94]]}, "structure_after_r2SCAN": {"cell_angstrom": [10.5, 10.5, 28.0], "elements": "O O O O O O O O Si O Si O O O Si O Si O O Si O Si O O Si Si Si O O O Si O O O Si O Si O O O Si O O O O O O O O Si Si Si Si O Si O O O O Si O O Si O Si O Si O O O Si Si Hf O O Hf Hf O O O O Hf O O O O O Hf O Hf O O O O Hf O O Hf O Hf O Hf O O O O O O Hf O O O O Hf Hf Hf O Hf O O Hf O O O Hf O Hf O O O Hf Hf O O Hf O Hf O O O Hf O Hf O O O Cs Cs O Ce O O Ce", "tags": "001010101101101100101000000111100101010101101000101000101111001110101011212122221212212111121121211212122211222212112122112122122122112111121211111111111", "positions_angstrom": [[5.346, 7.885, 5.358], [6.791, 5.822, 5.759], [7.371, 10.105, 10.351], [0.037, 2.566, 6.574], [7.592, 6.901, 14.322], [3.437, 4.273, 7.993], [9.088, 5.52, 12.053], [1.665, 0.792, 5.606], [3.195, 9.473, 10.56], [6.103, 1.691, 9.566], [1.586, 2.216, 6.368], [7.771, 7.936, 11.801], [9.437, 8.494, 9.853], [2.336, 8.826, 7.104], [7.458, 0.884, 9.354], [1.58, 3.394, 9.574], [7.77, 0.373, 6.207], [4.191, 5.452, 5.734], [7.441, 4.947, 9.961], [1.474, 7.513, 7.581], [6.546, 5.605, 12.354], [8.383, 5.905, 6.028], [7.542, 0.557, 7.802], [5.347, 9.317, 7.554], [9.937, 8.491, 5.818], [5.214, 8.133, 8.669], [2.143, 9.734, 5.743], [1.12, 5.058, 11.635], [3.532, 9.501, 12.126], [4.0, 8.289, 9.72], [8.979, 2.119, 11.451], [5.153, 6.782, 7.754], [8.458, 3.424, 7.893], [5.074, 1.407, 12.009], [2.932, 2.97, 8.808], [3.824, 0.313, 9.892], [5.375, 6.476, 6.156], [7.266, 0.679, 14.387], [8.534, 5.994, 7.653], [1.56, 9.416, 10.364], [9.028, 3.075, 6.395], [7.846, 3.211, 11.935], [9.939, 4.779, 9.568], [8.937, 9.77, 5.908], [0.399, 7.505, 11.74], [9.098, 7.178, 5.281], [3.725, 9.862, 5.302], [1.899, 6.135, 6.801], [8.721, 1.711, 9.911], [8.52, 4.809, 8.763], [7.86, 8.563, 10.314], [2.922, 4.879, 6.562], [5.168, 9.394, 5.926], [10.449, 7.977, 7.272], [8.821, 0.38, 13.906], [0.84, 8.941, 5.039], [6.684, 7.922, 9.393], [10.405, 2.846, 11.468], [8.981, 0.778, 12.341], [0.514, 4.029, 10.53], [6.382, 10.398, 5.493], [2.355, 1.893, 7.754], [0.504, 8.166, 10.263], [3.955, 2.825, 10.018], [7.726, 4.792, 11.567], [8.192, 1.866, 5.698], [4.769, 1.517, 10.444], [2.261, 3.598, 5.77], [1.302, 7.226, 9.175], [8.988, 4.465, 5.543], [0.082, 6.056, 12.416], [6.849, 7.147, 12.884], [3.577, 1.51, 22.486], [8.896, 7.168, 19.113], [2.288, 3.263, 22.856], [3.173, 8.163, 18.978], [0.912, 3.261, 21.387], [-0.211, 8.512, 21.09], [7.569, 5.005, 20.896], [7.564, 8.506, 20.895], [3.546, 6.279, 18.608], [3.574, 8.51, 22.487], [6.496, 3.416, 14.954], [5.042, 5.01, 21.089], [4.728, 6.76, 22.908], [5.362, 3.268, 19.366], [2.315, 8.51, 20.904], [5.137, 5.038, 18.158], [0.289, 6.107, 13.993], [8.045, 2.41, 15.608], [5.571, 8.042, 13.185], [7.533, 6.758, 22.848], [6.854, -0.2, 19.256], [9.18, 9.347, 14.217], [0.911, 6.762, 21.388], [1.878, 9.002, 17.881], [2.283, -0.24, 22.858], [-0.038, 8.459, 18.413], [3.796, 0.919, 18.077], [3.579, 5.01, 22.484], [7.068, 4.424, 17.564], [6.163, 3.261, 21.382], [-0.219, -0.156, 19.311], [9.974, 6.762, 22.912], [4.73, 3.26, 22.909], [2.285, 6.763, 22.86], [4.482, 0.059, 15.173], [1.525, 3.23, 19.31], [8.822, 8.51, 22.479], [2.319, 5.014, 20.903], [-0.208, 1.512, 21.09], [5.038, 8.512, 21.092], [8.975, 4.19, 15.519], [8.824, 1.511, 22.48], [7.196, 8.322, 18.657], [8.472, 8.29, 15.788], [4.725, -0.239, 22.911], [3.486, 2.416, 19.195], [7.532, -0.238, 22.844], [9.972, -0.239, 22.908], [-0.168, 5.684, 15.961], [3.474, 3.853, 17.809], [7.535, 3.263, 22.857], [1.159, 6.898, 19.3], [6.155, -0.238, 21.379], [7.566, 1.519, 20.896], [6.984, 5.251, 15.606], [-0.205, 5.013, 21.095], [9.977, 3.259, 22.91], [6.651, 8.76, 16.566], [0.909, -0.239, 21.386], [8.824, 5.009, 22.482], [8.859, 3.065, 19.193], [-0.251, 5.034, 17.963], [6.158, 6.762, 21.378], [6.287, 6.54, 19.211], [1.786, 5.042, 18.38], [8.293, 6.444, 16.675], [-0.106, 7.724, 16.415], [2.317, 1.508, 20.904], [8.483, 5.059, 18.841], [5.04, 1.512, 21.091], [8.603, 1.13, 19.041], [8.763, 9.282, 17.597], [1.69, 5.299, 16.4], [9.634, 1.446, 14.799], [1.763, 9.007, 14.574], [3.445, 4.077, 14.247], [4.91, 8.866, 18.386], [5.284, 10.199, 13.307], [5.205, 5.675, 16.276], [7.628, 1.407, 17.274], [5.483, 0.076, 17.091]]}, "run_times": ["melt and quench of 2 cells with the learned potential PET-MAD, 64 runs (153 atoms): 3,071 to 5,132 s each on 4 vCPUs (AMD EPYC, Intel Xeon).", "r²SCAN relaxation, 125 runs (153 atoms): 310 to 4,930 s each on 16 vCPUs (AMD EPYC, Intel Xeon).", "HSE06 single point, 4 runs (153 atoms): 398 to 984 s each on 16 vCPUs (AMD EPYC, Intel Xeon).", "r²SCAN relaxation, with no result as it passed its time limit: 21,604 s on 16 vCPUs (AMD EPYC)."]}